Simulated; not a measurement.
{"formula": "AgPdF4", "space_group": "I4/mcm", "property": "Bader charges", "method": {"name": "r²SCAN, with Bader's analysis of the density", "program": "our DFT code", "known_error": "In our tests on over 100 crystals, our DFT code's and VASP's mean charges of an element differed by 0.01 e in the median, and by about 0.3 e at most, in perchlorates, where our DFT code's match a calculation with all the electrons."}, "notes": ["A Bader charge is not an oxidation state: in a salt it's usually smaller, and in an alloy it also counts how the atoms share the space.", "Our own script averages the atoms' charges, and gives any maximum of the density on a bond between two like atoms of a non-metal or metalloid to those atoms.", "Electrons between the atoms, as in an electride, count as an atom's unless the density has a maximum there.", "The remaining notes are on the crystal's structure and ground state.", "Without a U, r²SCAN can turn an insulating oxide or halide with moments into a metal.", "r²SCAN can give a metal moments that are too large, or that the real one lacks, and can choose the wrong order."], "caution": "The crystal's structure or ground state is in some doubt; see the notes after the results.", "structure": {"cell": {"a": 5.407, "c": 11.031}, "sites": [["Ag", "4a", 0, 0, 0.25], ["Pd", "4d", 0, 0.5, 0], ["F", "16l", 0.1902, 0.6902, 0.1183]], "relaxed_in": "r²SCAN", "starting_structure": "a calculated one from the Open Quantum Materials Database"}, "values": {"mean_charges_e": {"Ag": 0.98, "Pd": 1.52, "F": -0.62}, "mean_basin_volumes_Å3": {"Ag": 16.7, "Pd": 13.8, "F": 12.5}}, "ground_state": {"method": "r²SCAN", "program": "our DFT code", "energy_above_hull_meV_per_atom": 55, "magnetic_order": "ferromagnetic", "kind_of_order_is_decided_in_this_method": false}, "notes_on_the_results": {"notes": ["The remaining notes are on the crystal's structure and ground state.", "Another structure of this formula, one from Alexandria in space group P2_1/c, lies 44 meV per atom below the crystal.", "The magnetic order is undecided, since the lowest states are too close to rank with confidence."]}, "run_times": {"this_property": ["Our DFT code, r²SCAN single point with Bader charges (12 atoms, 600 k-points, spin-polarised): 31 s on 16 vCPUs (AMD EPYC)."]}}